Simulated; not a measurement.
{"formula": "TaTe4I", "space_group": "P-1", "property": "point defect", "of": {"defect": "Br on I's site"}, "method": {"name": "r²SCAN+rVV10 supercell at one k-point, searched from several starting structures in PBEsol, corrected for its size, and set against HSE06's band edges", "program": "VASP 6.6.1, with our DFT code for the band edges and the permittivity, and pydefect 0.10.1 for the correction"}, "caution": "Some of these results are doubtful; see the notes after them.", "values": {"host_band_gap_eV": 0.68, "stable_charges": [0], "transition_levels": [], "formation_energy_with_fermi_level_at_valence_band_top_eV": {"0": 0.29, "-2": 1.84}, "formation_energy_with_fermi_level_in_mid_gap_eV": 0.29, "growth_for_these_energies": {"chemical_potentials_from_elements_at_0_K_eV": {"Br": -1.08, "I": -0.42}, "in_equilibrium_with": ["Br₂ gas at 1000 K and 1 bar", "solid TaTe₄ from the Materials Project"]}}, "structure": {"cell": {"a": 6.729, "b": 7.918, "c": 8.568, "alpha": 112.53, "beta": 102.53, "gamma": 101.03}, "sites": [["Ta", "2i", 0.2495, 0.0013, 0.4989], ["Te", "2i", 0.0315, 0.8773, 0.7069], ["Te", "2i", 0.1198, 0.3288, 0.6704], ["Te", "2i", 0.3836, 0.8568, 0.1916], ["Te", "2i", 0.4614, 0.7483, 0.5751], ["I", "2i", 0.2489, 0.4004, 0.0728]], "relaxed_in": "r²SCAN+rVV10", "starting_structure": "a calculated one from the Materials Project"}, "ground_state": {"method": "r²SCAN+rVV10", "program": "our DFT code", "energy_above_hull_meV_per_atom": 0, "magnetic_order": "none"}, "notes_on_the_results": {"notes": ["Charges from +2 to −2 were calculated, in a supercell of 48 atoms whose images lie 11.3 Å apart. There, at one mean-value k-point, away from Γ, VASP relaxed 15 defect structures with PBEsol, and then, with r²SCAN+rVV10, the best at each charge that the defect held. A relaxation stops, often at its first step in the second functional, once it is predicted to gain under 4 meV more in the first or 8 meV in the second, and that gain is counted. One that runs out of steps may have up to 50 meV left. The size correction (after Kumagai and Oba) uses a static permittivity of 10 to 39 by axis, from our DFT code's perturbation theory with r²SCAN. That functional gives this crystal a direct gap of only 0.50 eV, so the permittivity is a rough one, from a coarse k-mesh that avoids the points of high symmetry.", "Aligned by the mean electrostatic potential, HSE06's valence-band top lies 0.21 eV below r²SCAN+rVV10's, and its conduction-band bottom 0.03 eV above r²SCAN+rVV10's, whose gap is 0.44 eV with the supercell's settings. These values leave out spin–orbit coupling, which narrows the ground state's gap by 0.08 eV. Unless it is said below, a deep level stays put while those edges move, so its depth changes by that edge's shift.", "The defect is neutral at every Fermi level, with no level in the gap. No negative state was found to be stable in the gap (though the crossing (0/−2) lies only 0.10 eV inside the conduction band).", "At a charge of 0, it has 2 Te at 2.97 to 3.08 Å, where I had 2 Te at 3.16 to 3.23 Å.", "By these energies the crystal can't form from I₂ at 1000 K and 1 bar (−1.06 eV for I), so the growth that needs the least of that gas is taken, whether or not it is the best.", "At a charge of −2, where it isn't stable, the last carriers may be the band's own, which only so small a cell holds near the defect. An electron that might trap itself beside it wasn't sought. Only the nearest neighbours are listed, so longer bonds may be left out.", "The remaining notes are on the crystal's structure and ground state.", "In r²SCAN+rVV10, a gap as narrow as this crystal's is often half the real one, or less."], "on_the_method": {"known_error": "This sort of defect wasn't checked systematically, but donors' levels deeper than 0.1 eV were 0.4 eV from measured ones on average, and anion vacancies' 0.6 eV; formation energies were 0.5 eV off for Schottky and Frenkel pairs, nearly all in halides, and a like calculation of neutral oxygen vacancies was 0.8 eV off."}}, "run_times": {"this_property": ["Our DFT code, r²SCAN single point (12 atoms, 36 k-points): 15 s on 4 vCPUs (AMD EPYC).", "Our DFT code, r²SCAN single point (12 atoms, 120 k-points): 14 s on 16 vCPUs (AMD EPYC).", "Our DFT code, r²SCAN single point with band energies, 3 runs (12 atoms, 72 k-points): from 12 s (bands at 30 k-points) to 35 s (bands at 204 k-points) on 16 vCPUs (AMD EPYC), summing to 64 s.", "Our DFT code, HSE06 single point with band energies (12 atoms, 48 k-points, bands at 5 k-points): 3.3 min on 32 vCPUs (AMD EPYC).", "Our DFT code, HSE06 single point (12 atoms, 48 k-points): 2.1 min on 32 vCPUs (AMD EPYC).", "Our DFT code, r²SCAN single point with band energies (12 atoms, 60 k-points, bands at 4 k-points): 28 s on 4 vCPUs (AMD EPYC).", "Our DFT code, r²SCAN DFPT permittivity and Born charges with their ground state (12 atoms, 36 k-points): 7.5 min on 16 vCPUs (AMD EPYC).", "Our DFT code, r²SCAN DFPT Γ-point phonons with their ground state (12 atoms, 36 k-points): 67 s on 16 vCPUs (AMD EPYC).", "pydefect, finite-size charge corrections, 13 runs: 2 to 4 s each on 4 vCPUs (AMD EPYC), summing to 45 s.", "Its runs, timed or not, include those on the perfect crystal, and any on an element, but not those behind its hull of competing phases."]}}